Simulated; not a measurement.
{"formula": "Zn(OH)2", "space_group": "P2_12_12_1", "property": "elastic stiffness", "method": {"name": "r²SCAN, from the stresses under strains of about 1% with the atoms relaxed, at 0 K", "program": "dft", "known_error": "In our tests of r²SCAN on semiconductors and insulators without moments, the bulk modulus was typically 6% from the measured one (167 crystals), and the shear modulus 4%, mostly too high (57)."}, "notes": ["The constants are the independent ones, in Voigt's notation, with x along a and y in the plane of a and b.", "The first three moduli are a polycrystal's, as Hill's means of Reuss's and Voigt's bounds, and they give the sound speeds and the Debye temperature. The hydrostatic bulk modulus is a single crystal's, in the limit of zero pressure. The minimum conductivity is Cahill's estimate of what vibrations alone would carry in the same solid fully disordered, at high temperature, and isn't the crystal's.", "An elastically stable crystal can still have unstable vibrations.", "The remaining notes are on the crystal's structure and ground state.", "The gap in r²SCAN is typically 20 to 30% too narrow, by our tests."], "values": {"bulk_modulus_GPa": 44.0, "shear_modulus_GPa": 17.0, "young_modulus_GPa": 45.3, "poisson_ratio": 0.33, "elastically_stable": true, "elastic_constants_GPa": {"C11": 58.0, "C12": 30.1, "C13": 33.9, "C22": 77.8, "C23": 41.9, "C33": 53.9, "C44": 20.1, "C55": 25.5, "C66": 17.0}, "density_g_per_cm3": 3.18, "hydrostatic_bulk_modulus_GPa": 43.4, "bulk_modulus_bounds_GPa": [43.4, 44.6], "shear_modulus_bounds_GPa": [16.0, 18.1], "universal_anisotropy_index": 0.7, "bulk_over_shear_modulus": 2.58, "young_moduli_along_x_y_z_GPa": [36.4, 44.8, 24.6], "linear_compressibilities_along_x_y_z_per_TPa": [9.7, 4.12, 9.25], "longitudinal_sound_speed_km_per_s": 4.58, "transverse_sound_speed_km_per_s": 2.32, "mean_sound_speed_km_per_s": 2.6, "debye_temperature_K": 354, "minimum_lattice_thermal_conductivity_W_per_m_K": 1.1}, "measured": ["Measured: density 3.053 g/cm³ (orthorhombic, 298 K).", "Measured: density 3.05 g/cm³ (orthorhombic, 298 K).", "Measured: density 3.05 g/cm³ (ε)."], "structure": {"cell": {"a": 4.921, "b": 5.236, "c": 8.063}, "sites": [["Zn", "4a", 0.0617, 0.1561, 0.1268], ["O", "4a", 0.1349, 0.6107, 0.5821], ["O", "4a", 0.1872, 0.836, 0.2201], ["H", "4a", 0.143, 0.1376, 0.7827], ["H", "4a", 0.1953, 0.4366, 0.6086]], "relaxed_in": "r²SCAN", "starting_structure": "a calculated one from the Materials Project"}, "ground_state": {"method": "r²SCAN", "program": "dft", "energy_above_hull_meV_per_atom": 1, "magnetic_order": "none"}, "run_times": {"this_property": ["r²SCAN relaxation in a fixed cell for the elastic constants, 7 runs (20 atoms, 90 k-points): from 7 s (1 step) to 18 s (5 steps) on 16 vCPUs (AMD EPYC), summing to 1.7 min."]}}